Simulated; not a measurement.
{"step": "SiCl3CH3* → SiCl2CH3* + Cl*", "face": "C54-TiSi₂(111)", "about": "Part of a network of reactions for the thermal atomic layer deposition of TiSi2 on itself. The slab was cut from the crystal at rev-vdW-DF2's lattice (a = 4.805, b = 8.267, c = 8.541 Å), and is 6.9 Å thick, with its lowest 42% of atoms held and Si outermost. In rev-vdW-DF2 it had the lowest surface energy of 26 endings of 9 low-index faces that aren't polar, each in its smallest cell, at chemical potentials midway between those of the film's equilibria with its two neighbouring solids. In rev-vdW-DF2's tests of this slab with Cl, CO and an adatom, a finer k-mesh than the energies' moved an energy of adsorption by up to 0.01 eV (1.1%), a wider cell (where the site was the same) by 0.006 eV (0.5%), and more held layers by 0.04 eV (3.5%), where the percentages are of those energies' mean size. The film is taken to be this form of the crystal, though it may grow in another, or be amorphous.", "method": "Plane-wave PAW DFT in our DFT code. rev-vdW-DF2 made the structures and vibrations, from starts that learned potentials proposed, and r²SCAN+rVV10, optB88-vdW and RPBE are single points on those structures. optB88-vdW is close kin to rev-vdW-DF2, so their agreement shows little, and RPBE has no dispersion, so it binds large fragments too weakly. A star marks what is adsorbed. Each fragment is alone in its cell on a clean face, where a film that grows is crowded and rough. Energies are electronic, with no zero-point energy unless they say so. The slab is Ti24Si48, with its lowest 30 atoms held, in a cell of 1.36 nm² by 25 Å, with a dipole correction. Its k-mesh is 2×2 shifted for structures and 3×3 for energies, which are extrapolated from a Gaussian smearing of 0.2 eV. Each energy had a search for lower electronic states. rev-vdW-DF2's also tested for a magnet, and the other methods have spin only where it found one. Wavenumbers are with the slab held still, so by the reduced mass the stretch of a bond to one of its atoms is too low, by up to about half where that atom is much the lighter. Reactants and products are each at their lowest found, and apart, from runs that aren't among those timed here. For a metal complex that any cycle doses, a whole silane, H2, O2, O3 and N2O, that is only among the forms in which it lands from the gas. Free molecules and solids were relaxed in rev-vdW-DF2 too, in cells and meshes of their own, and each method has one cutoff for them and the slab. Atoms count as bonded within 1.22 times the sum of their covalent radii plus 0.1 Å, and hollows of different stacking aren't told apart.", "search": "The learned potential PET-MAD began 18 scans and 40 guesses with the bonds half made, and refined the lowest, which it also tried at 24 other places. Another learned potential climbed from 32 copies of the lowest tops. DFT tried 4 of the lowest paths, and a lower one may exist. Moves between sites and conformers are taken to be faster than the step. One calculator jumped between all these structures, which is the likely cause of any warning on its trajectory's energy.", "known_errors": ["Against 15 barriers of small molecules on Ru, Rh, Ir and NiAl, derived from measurements (three are those of functionals that match molecular beams, one of them RPBE), the mean absolute error was 0.41 eV (46% of the mean size) in rev-vdW-DF2, 0.50 (55%) in r²SCAN+rVV10, 0.35 (39%) in optB88-vdW and 0.16 (18%) in RPBE. On average rev-vdW-DF2 put the 7 from the gas 0.56 eV (77%) too low, the 5 splittings on the surface 0.29 eV (31%) too low and the 3 recombinations 0.28 eV (22%) too high. In rev-vdW-DF2, 29 differences between them of over 0.2 eV (0.87 on average) were 58% off, and 86% had the right sign. So rev-vdW-DF2 missed our pass mark (0.2 eV and 25%, with differences under 50% off and 85% right in sign). RPBE met it. Trends between faces are barely tested. No measured case had a halogen, a precursor or a large ligand, or was on Mo or a silicide.", "A random 162 steps were searched again on PET-MAD alone, about three times as hard and from another seed. In rev-vdW-DF2 its top was over 0.1 eV lower (about 14% of a typical barrier) in 24, and that much higher in 11. Only 10 of the lower ones were converged saddles that lead to the products, and those were at most 0.5 eV lower.", "As a test of the program alone, VASP made r²SCAN+rVV10 single points on the same structures for 1099 steps of smaller fragments without spin. Its barriers differed from our DFT code's by a mean 0.004 eV (0.6% of their mean size), and by at most 0.03."], "outcome": "The top is a saddle that was converged on DFT's forces, with a negative curvature along its mode. DFT relaxations from its two sides gave the structures before and after it. Those could stop at 0.05 eV/Å, so either may be a shelf and no true minimum.", "top_above_the_reactants_eV": {"rev-vdW-DF2": 0.72, "r²SCAN+rVV10": 0.84, "optB88-vdW": 0.78, "RPBE": 1.05, "range": "0.33 eV, 39% of their mean size (0.12 eV without RPBE)"}, "top_above_the_free_molecule_eV": {"rev-vdW-DF2": 0.32, "r²SCAN+rVV10": 0.44, "optB88-vdW": 0.27, "RPBE": 1.26, "range": "0.99 eV, 173% of their mean size (0.17 eV without RPBE)", "signs": "agree"}, "reaction_energy_eV": {"rev-vdW-DF2": -0.45, "r²SCAN+rVV10": -0.33, "optB88-vdW": -0.35, "RPBE": 0.07, "range": "0.52 eV, 173% of their mean size (0.12 eV without RPBE)", "signs": "differ, but only by RPBE's"}, "rates": {"about": "By transition-state theory, at kT/h over the highest in free energy of the top and the two sides, with no tunnelling, diffusion or count of equivalent paths. Where two fragments meet, a constant is per site, and is to be multiplied by both coverages. The adsorbate's atoms vibrate harmonically on a rigid slab, with imaginary modes and those under 50 cm⁻¹ raised to that, which understates the entropy of what is loosely bound.", "°C": [200, 300, 400], "forward": {"rev-vdW-DF2_zero_point_change_to_the_top_eV": -0.03, "rev-vdW-DF2_prefactor_over_the_top_at_300_°C_per_s": "1.3e+12", "log10_rate_constant_per_s": {"rev-vdW-DF2": [4.8, 6.1, 7.0], "r²SCAN+rVV10": [3.4, 5.0, 6.0], "optB88-vdW": [4.1, 5.5, 6.5], "RPBE": [1.2, 3.2, 4.5], "range": [3.6, 2.9, 2.5], "range_without_RPBE": [1.4, 1.1, 1.0]}}, "backward": {"rev-vdW-DF2_zero_point_change_to_the_top_eV": 0.0, "rev-vdW-DF2_prefactor_over_the_top_at_300_°C_per_s": "2.4e+12", "log10_rate_constant_per_s": {"rev-vdW-DF2": [0.0, 2.1, 3.7], "r²SCAN+rVV10": [-0.1, 2.1, 3.6], "optB88-vdW": [0.4, 2.5, 3.9], "RPBE": [2.0, 3.8, 5.1], "range": [2.1, 1.7, 1.5], "range_without_RPBE": [0.5, 0.4, 0.3]}}, "from_the_gas": {"about": "Of an ideal gas that is trapped at every collision, and then either leaves or takes this step, on 15 sites a nm².", "collisions_per_site_and_s_at_10_Pa": [6600.0, 6000.0, 5500.0], "log10_chance_per_collision": {"rev-vdW-DF2": [-7.8, -7.0, -6.4], "r²SCAN+rVV10": [-9.1, -8.1, -7.3], "optB88-vdW": [-7.2, -6.6, -6.1], "RPBE": [-17.7, -15.2, -13.4], "range": [10.5, 8.6, 7.3], "range_without_RPBE": [1.9, 1.5, 1.2]}}}, "in_rev-vdW-DF2": {"apart": {"SiCl3CH3*": "no bond to the slab", "SiCl2CH3*": "Si to 1 Ti", "Cl*": "Cl to 1 Si and 1 Ti"}, "along_the_path": {"before": {"eV_against_the_top_on_the_structures_mesh": -0.71, "parting_Si5–Cl6_Å": 2.06, "bonded": "no bond to the slab"}, "top": {"eV_against_the_top_on_the_structures_mesh": 0.0, "parting_Si5–Cl6_Å": 2.33, "bonded": "Si to 1 Si; Cl to 1 Ti"}, "after": {"eV_against_the_top_on_the_structures_mesh": -0.95, "parting_Si5–Cl6_Å": 3.91, "bonded": "Si to 1 Si; Cl to 1 Si and 1 Ti"}}, "at_the_top": {"bonds_to_the_slab_Å": {"Si5–Si(s)": [2.69], "Cl6–Ti(s)": [2.61]}, "own_bonds_Å": {"C1–H2": 1.1, "C1–H3": 1.1, "C1–H4": 1.1, "C1–Si5": 1.87, "Si5–Cl6": 2.33, "Si5–Cl7": 2.12, "Si5–Cl8": 2.1}, "bader_charge_e": -0.34, "bader_charges_e": {"C1": -0.71, "H2": 0.03, "H3": 0.05, "H4": 0.04, "Si5": 2.38, "Cl6": -0.66, "Cl7": -0.73, "Cl8": -0.73}, "work_function_eV": {"clean": 4.68, "with_it": 5.04}, "d_band_centre_of_the_bonded_atoms_when_clean_eV": 1.13, "largest_move_of_a_slab_atom_Å": 0.14, "wavenumbers_cm-1": "79i 24 37 46 79 88 119 150 169 193 206 230 269 421 462 692 765 792 1222 1388 1390 2941 3028 3031", "structure_Å": "C1 0.00 0.00 2.91; H2 0.16 0.83 2.20; H3 0.08 0.37 3.94; H4 -1.01 -0.41 2.76; Si5 1.27 -1.35 2.66; Cl6 0.33 -3.28 1.74; Cl7 3.25 -0.61 2.67; Cl8 1.34 -2.35 4.51; Si(s) 1.37 -1.04 -0.01; Ti(s) 0.12 -3.23 -0.86"}}, "notes": ["SiCl3CH3* is taken as it lands from the gas, with no full bond from its Si to the slab. A form with one may be much lower, and may be the one in which it lands on another face.", "In RPBE the reactant lies above the free molecule at this structure, so that method's rates here mean little."], "run_times": ["a search for a fragment's poses with the learned potential PET-MAD (80 atoms): 526 s on 16 vCPUs (AMD EPYC).", "a search for a step's saddles with the learned potential PET-MAD (80 atoms): 1,115 s on 16 vCPUs (AMD EPYC).", "rev-vdW-DF2 search for a saddle and its ends in our DFT code, with the learned potential PET-MAD choosing the steps, 2 runs (80 atoms): 568 to 893 s each on 16 vCPUs (AMD EPYC).", "rev-vdW-DF2 relaxation of a slab in our DFT code (72 atoms): 25 s on 16 vCPUs (AMD EPYC).", "rev-vdW-DF2 single point on a slab in our DFT code, with a search for lower electronic states, 3 runs (72 to 80 atoms): 14 to 272 s each on 16 vCPUs (AMD EPYC).", "r²SCAN+rVV10 single point on a slab in our DFT code, with a search for lower electronic states, 2 runs (72 to 80 atoms): 85 to 189 s each on 16 vCPUs (AMD EPYC).", "optB88-vdW single point on a slab in our DFT code, with a search for lower electronic states, 2 runs (72 to 80 atoms): 27 to 52 s each on 16 vCPUs (AMD EPYC).", "RPBE single point on a slab in our DFT code, with a search for lower electronic states, 2 runs (72 to 80 atoms): 19 to 54 s each on 16 vCPUs (AMD EPYC).", "searches for saddles and their ends with a learned potential, and not DFT (80 atoms): 21 s on one shared H100.", "rev-vdW-DF2 force constants of an adsorbate by finite differences in our DFT code, 2 runs (80 atoms): 385 to 486 s each on 16 vCPUs (AMD EPYC)."]}